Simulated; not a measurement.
{"series": "Ions by the loss of CO from RuIₙ(CO)4, in the gas", "what_changes": "the number of I ligands, n", "about": "These values are gathered from the members' own records, and the series may have further members that aren't given here. A pair of members is compared in the methods that have both. The methods disagree on it if two put it in opposite orders, each by more than any stated margin, and it's otherwise too close to tell if one is within that margin. Signs are counted likewise. A percentage is null where the mean size is within the margin. Agreement between methods doesn't show that they're right.", "quantities": [{"quantity": "the threshold at 0 K of dissociative ionisation, in eV", "methods_and_checks": ["A threshold is the least energy that an electron has to bring for the parts at rest, with no barrier or resonance calculated, and a negative one means that the step gives out energy. Single points in PySCF, in a triple-zeta basis with diffuse functions (quadruple zeta for CCSD(T)), on ωB97X-D3(BJ) structures, with a shared spin–orbit shift and, unless the value is vertical, zero-point energy. A member may never have been made. Each ion has the lowest form that any start reached. Other isomers weren't searched for, and may lie lower. The check that follows covers only the members that are marked as within it. On 16 measured thresholds of dissociative ionisation (of halomethanes, three hydrides and three carbonyls), ωB97M-V is off by a mean of 0.25 eV (2.1%), which passes the limit of 3% that was set beforehand, as do its trends."], "members": [{"member": "e⁻ + Ru(CO)4 → Ru(CO)3⁺ + CO + 2 e⁻", "note": "ωB97M-V is 0.44 eV from CCSD(T) for this value, so the main value is unsure. CCSD(T) is unsure, since its triples move it by 0.66 eV for this value.", "ωB97M-V": 8.77, "PBE0-D3(BJ)": 9.29, "r²SCAN-D4": 9.58, "B2GP-PLYP-D3(BJ)": 9.61, "CCSD(T)": 9.2}, {"member": "e⁻ + RuI(CO)4 → RuI(CO)3⁺ + CO + 2 e⁻", "ωB97M-V": 8.93, "PBE0-D3(BJ)": 9.11, "r²SCAN-D4": 9.14, "B2GP-PLYP-D3(BJ)": 9.1}, {"member": "e⁻ + RuI2(CO)4 → RuI2(CO)3⁺ (rearranged) + CO + 2 e⁻", "note": "RuI2(CO)3⁺ has 1 new I–I contact at a bonding distance (3.06 Å). So this value isn't comparable with an intact ion's.", "ωB97M-V": 9.54, "PBE0-D3(BJ)": 9.53, "r²SCAN-D4": 9.56, "B2GP-PLYP-D3(BJ)": 9.6}], "agreement": {"margin": 0.05, "all methods": {"on_each_member's_sign": {"agree": 3, "disagree": 0}, "on_each_pair's_order": {"agree": 1, "disagree": 1, "too_close_to_tell": 1}}, "PBE0-D3(BJ) against ωB97M-V": {"on_each_member's_sign": {"agree": 3, "disagree": 0}, "on_each_pair's_order": {"agree": 2, "disagree": 1}, "mean_difference": 0.23, "mean_absolute_difference_as_percent_of_the_mean_size": 2.6, "mean_absolute_difference_in_changes_between_members_as_percent_of_their_mean_size": 68.8}, "r²SCAN-D4 against ωB97M-V": {"on_each_member's_sign": {"agree": 3, "disagree": 0}, "on_each_pair's_order": {"agree": 1, "disagree": 1, "too_close_to_tell": 1}, "mean_difference": 0.347, "mean_absolute_difference_as_percent_of_the_mean_size": 3.8, "mean_absolute_difference_in_changes_between_members_as_percent_of_their_mean_size": 102.6}, "B2GP-PLYP-D3(BJ) against ωB97M-V": {"on_each_member's_sign": {"agree": 3, "disagree": 0}, "on_each_pair's_order": {"agree": 1, "disagree": 1, "too_close_to_tell": 1}, "mean_difference": 0.357, "mean_absolute_difference_as_percent_of_the_mean_size": 3.9, "mean_absolute_difference_in_changes_between_members_as_percent_of_their_mean_size": 101.3}}}, {"quantity": "the threshold at 0 K of dissociative attachment, with the electron on what remains, in eV", "methods_and_checks": ["A threshold is the least energy that an electron has to bring for the parts at rest, with no barrier or resonance calculated, and a negative one means that the step gives out energy. Single points in PySCF, in a triple-zeta basis with diffuse functions (quadruple zeta for CCSD(T)), on ωB97X-D3(BJ) structures, with a shared spin–orbit shift and, unless the value is vertical, zero-point energy. A member may never have been made. Each ion has the lowest form that any start reached. Other isomers weren't searched for, and may lie lower. Thresholds of attachment aren't checked against measurements."], "members": [{"member": "e⁻ + Ru(CO)4 → Ru(CO)3⁻ + CO", "ωB97M-V": 0.03, "PBE0-D3(BJ)": 0.01, "r²SCAN-D4": -0.11, "B2GP-PLYP-D3(BJ)": -0.17, "CCSD(T)": -0.12}, {"member": "e⁻ + RuI(CO)4 → RuI(CO)3⁻ + CO", "ωB97M-V": -1.67, "PBE0-D3(BJ)": -1.58, "r²SCAN-D4": -1.63, "B2GP-PLYP-D3(BJ)": -1.97}, {"member": "e⁻ + RuI2(CO)4 → RuI2(CO)3⁻ + CO", "ωB97M-V": -1.6, "PBE0-D3(BJ)": -1.59, "r²SCAN-D4": -1.67, "B2GP-PLYP-D3(BJ)": -1.63}], "agreement": {"margin": 0.05, "all methods": {"on_each_member's_sign": {"agree": 2, "disagree": 0, "too_close_to_tell": 1}, "on_each_pair's_order": {"agree": 2, "disagree": 0, "too_close_to_tell": 1}}, "PBE0-D3(BJ) against ωB97M-V": {"on_each_member's_sign": {"agree": 2, "disagree": 0, "too_close_to_tell": 1}, "on_each_pair's_order": {"agree": 2, "disagree": 0, "too_close_to_tell": 1}, "mean_difference": 0.0267, "mean_absolute_difference_as_percent_of_the_mean_size": 3.6, "mean_absolute_difference_in_changes_between_members_as_percent_of_their_mean_size": 6.5}, "r²SCAN-D4 against ωB97M-V": {"on_each_member's_sign": {"agree": 2, "disagree": 0, "too_close_to_tell": 1}, "on_each_pair's_order": {"agree": 2, "disagree": 0, "too_close_to_tell": 1}, "mean_difference": -0.0567, "mean_absolute_difference_as_percent_of_the_mean_size": 7.6, "mean_absolute_difference_in_changes_between_members_as_percent_of_their_mean_size": 10.6}, "B2GP-PLYP-D3(BJ) against ωB97M-V": {"on_each_member's_sign": {"agree": 2, "disagree": 0, "too_close_to_tell": 1}, "on_each_pair's_order": {"agree": 3, "disagree": 0}, "mean_difference": -0.177, "mean_absolute_difference_as_percent_of_the_mean_size": 16.1, "mean_absolute_difference_in_changes_between_members_as_percent_of_their_mean_size": 15.9}}}]}